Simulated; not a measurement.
{"formula": "CrCl3", "space_group": "R-3", "property": "magnetic ordering temperature, exchange couplings and magnons", "method": {"name": "r²SCAN+U+rVV10 (U = 1 eV on Cr) fit to collinear orders' energies, with a classical Monte Carlo", "program": "The DFT code and UppASD 6.0.2", "known_error": "On oxides and fluorides with a U it was mostly too low, and came within a quarter of the measured ordering temperature for 7 of 9 in our first test but only 1 of 11 in a second, where it gave 0.1 to 2 times the measured one, and it was far too high for a ferromagnetic iodide."}, "notes": ["These values belong to the calculated collinear order, which may well not be the real one, and another order would have others.", "The couplings are from the energies of collinear orders, with the relaxed crystal held. 14 runs were made, in cells of up to 32 atoms. The k-meshes have 16 to 64 points.", "The Curie–Weiss temperature is much rougher than an ordering temperature, and can have the wrong sign where couplings compete.", "A coupling's neighbours are the number of such pairs that an atom of its first site has, on average.", "With the same couplings, quantum spins S would have mean-field and Curie–Weiss temperatures (S + 1)/S times as large as these classical ones.", "With a U the couplings and magnons may still be too strong. Classical spins order too low, which can hide that in the temperature.", "The remaining notes are on the crystal's structure and ground state.", "In our tests on five chlorides and bromides, the gap in r²SCAN with a U was up to 1.5 eV too narrow.", "r²SCAN+U+rVV10 can choose the wrong magnetic order, or give one to a crystal that really has none."], "caution": "The crystal's structure or ground state is in some doubt; see the notes after the results.", "structure": {"cell": {"a": 5.973, "c": 17.251}, "sites": [["Cr", "6c", 0, 0, 0.1665], ["Cl", "18f", 0.0007, 0.3532, 0.4226]], "relaxed_in": "r²SCAN+U+rVV10 (U = 1 eV on Cr)", "starting_structure": "a calculated one from the Materials Project"}, "values": {"curie_temperature_K": 34, "mean_field_temperature_K": 63, "curie_weiss_temperature_K": 63, "model_keeps_the_order": true, "magnon_bandwidth_meV": 20, "spin_wave_stiffness_meV_Å2": 19, "exchange_stiffness_pJ_per_m": 0.25, "mean_spins_with_what_they_induce_μB": {"Cr": 3.0}, "chief_couplings": [{"pair": "Cr–Cr", "distance_Å": 3.45, "neighbours": 3, "J_meV": 5.02}, {"pair": "Cr–Cr", "distance_Å": 5.74, "neighbours": 1, "J_meV": -0.08}, {"pair": "Cr–Cr", "distance_Å": 5.97, "neighbours": 6, "J_meV": 0.22}, {"pair": "Cr–Cr", "distance_Å": 6.71, "neighbours": 3, "J_meV": 0.07}, {"pair": "Cr–Cr", "distance_Å": 6.71, "neighbours": 6, "J_meV": 0.06}, {"pair": "Cr–Cr", "distance_Å": 6.9, "neighbours": 3, "J_meV": -0.16}]}, "measured": ["Measured on CrCl3 (phase not stated): Curie temperature 13 K (monolayer).", "Measured on CrCl3 (phase not stated): Curie-Weiss temperature 31 K (Curie-Weiss fit above about 100 K).", "Measured on CrCl3 (phase not stated): Curie-Weiss temperature 31 K.", "Measured: highest magnon energy 8 meV (at 5 K, by inelastic neutron scattering, on a single crystal)."], "ground_state": {"method": "r²SCAN+U+rVV10", "program": "dft", "energy_above_hull_meV_per_atom": 0, "magnetic_order": "ferromagnetic", "kind_of_order_is_decided_in_this_method": false}, "notes_on_the_results": {"notes": ["They are fitted to E = −Σ J e·e over pairs of unit vectors, so a positive J favours parallel spins. There are 6 couplings, out to 6.9 Å, which take in those of longer bonds. The fit misses the energies by 0.02 meV per spin, where those energies span 15 meV per spin.", "All of one atom's couplings add up to: Cr +16.4 meV.", "In the model this order is stable against every small turn, so no spiral, canting or other order lies lower.", "The magnons are from linear spin-wave theory without anisotropy. Their stiffness is the geometric mean of three principal values that run from 5.3 to 35 meV Å².", "The remaining notes are on the crystal's structure and ground state.", "The magnetic order is undecided, since the lowest states are too close to rank with confidence.", "The gap depends on the order: in r²SCAN+U+rVV10 and on the same k-points, another state, with opposed spins and no net moment, has a gap that is 0.15 eV wider."]}, "run_times": {"this_property": ["r²SCAN+U+rVV10 single point, 5 runs (spin-polarised): from 8 s (8 atoms, 4×4×4 k-mesh) to 15 s (16 atoms, 32 k-points) on 4 vCPUs (AMD EPYC), summing to 60 s.", "r²SCAN+U+rVV10 single point, 9 runs (spin-polarised): from 6 s (16 atoms, 30 k-points) to 10 s (16 atoms, 32 k-points) on 16 vCPUs (AMD EPYC), summing to 70 s.", "UppASD, classical Heisenberg Monte Carlo temperature scan with the model's ground state and spin waves (2 spins and 22 couplings per cell, supercells of some thousands of spins): 21 s on 16 vCPUs (AMD EPYC).", "Together these used 28 vCPU-minutes."]}}